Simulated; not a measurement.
{"formula": "Ta4Fe4Si7", "space_group": "I4/mmm", "property": "altermagnetism and spin splitting", "method": {"name": "r²SCAN", "program": "The DFT code and BoltzTraP2 26.3.1", "known_error": "Its classing of a given order agreed with a second analysis for all 137 antiferromagnets in our tests, and r²SCAN overstated the largest splitting by 40% in the one metal that we set against photoemission (Yang et al., arXiv:2405.12575)."}, "notes": ["A mean splitting is over a k-mesh with points where symmetry allows no splitting, which in our tests made it typically 5% too low, and can hide most of a small one.", "The search can miss an order that alternates from cell to cell, which would be no altermagnet. In our tests on 166 altermagnets that such a search had put below all other sorts of order, a missed one cut that lead by over 25% in a quarter of them, and lay below the altermagnet in two.", "The remaining notes are on the crystal's structure and ground state.", "r²SCAN can give a metal moments that are too large, or that the real one lacks, and can choose the wrong order."], "structure": {"cell": {"a": 12.691, "c": 4.867}, "sites": [["Ta", "8h", 0.3665, 0.3665, 0], ["Ta", "8i", 0.1889, 0, 0], ["Fe", "16k", 0.1494, 0.6494, 0.25], ["Si", "4e", 0, 0, 0.2502], ["Si", "8h", 0.2074, 0.2074, 0], ["Si", "8i", 0.4067, 0, 0], ["Si", "8j", 0.2059, 0.5, 0]], "relaxed_in": "r²SCAN", "starting_structure": "a calculated one from the Materials Project"}, "values": {"is_altermagnet": true, "largest_spin_moment_within_a_sphere_μB": 1.58, "wave_type": "d", "mean_splitting_in_the_top_1_eV_of_filled_states_eV": 0.051, "mean_splitting_in_the_bottom_1_eV_of_empty_states_eV": 0.054, "largest_splitting_in_those_filled_states_eV": 0.343, "largest_spin_polarisation_of_a_current_percent": 5, "is_clearly_below_other_sorts_of_order": null, "best_other_order_less_best_altermagnet_meV_per_magnetic_atom": 7.4}, "ground_state": {"method": "r²SCAN", "program": "dft", "energy_above_hull_meV_per_atom": 0, "magnetic_order": "antiferromagnetic"}, "notes_on_the_results": {"notes": ["In the calculated order, spins are parallel out to 3.61 Å, and opposed in all of the Fe–Fe pairs at 3.79 Å and in none at 4.36 Å. The real crystal's pattern can be another.", "It is an altermagnet, of d-wave type. No translation or inversion takes one spin's atoms to the other's, but a fourfold rotation does. So the two spins' bands are split, with a sign that changes across two surfaces through Γ. Of the orders that were searched, the best that isn't an altermagnet lies 7.4 meV per Fe higher. That compares the best order of each sort on the structure and k-points of the search's rougher runs, and so leaves out what each gains by relaxing.", "The splittings leave out spin–orbit coupling, and are between each band and the same band of the other spin at its k-point. The largest splitting found in the top 1 eV of the filled states is 0.34 eV, between −0.68 and −0.34 eV from the Fermi level, at a point near k = (0.5, 0.5, 0.22). Bands are paired in order of energy, which understates a splitting where they cross. By BoltzTraP2, at 300 K and with one relaxation time for both spins, a current is polarised by up to 5%, one way along [1 1 0] and the other way along [1 −1 0]. Here k is in the reciprocal axes of the conventional cell."]}, "run_times": {"this_property": ["BoltzTraP2, band interpolation and Boltzmann transport for one spin (30 atoms, 13 bands, 121 irreducible k-points): 2 s on 16 vCPUs (Intel Xeon)."]}}